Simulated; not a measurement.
{"formula": "Ce2SbBr2", "space_group": "P-3m1", "property": "magnetic ground state among collinear orders", "method": {"name": "r²SCAN+rVV10", "program": "dft", "known_error": "On compounds of Ce, Yb and the actinides in our tests, it told rightly whether a magnet has a net moment or is an antiferromagnet in 29 of 41, and gave moments to 30 of 43 that have no magnetic order. Its competing phases and elements may have used any of our builds. Put on one zero, their energies agreed within 0.13 meV per atom in nine of ten, but about one magnetic run in fifty ended in another state."}, "notes": ["The moments are spins alone, and a site's is that within a sphere whose radius is about 0.4 of its atom's shortest bond.", "The values with spin–orbit coupling rest on a further run, with no atom moved and the spins started along c. All the others leave it out. A small change in Ce's spin doesn't show that the coupling matters little.", "r²SCAN leaves the 4f electron of trivalent Ce at the Fermi level, which can make an insulator a metal. A partly filled 4f shell has several states in r²SCAN, and a calculation can end in one that is up to 0.1 eV per atom above the lowest.", "Without a U, r²SCAN+rVV10 can turn an insulating oxide or halide with moments into a metal.", "r²SCAN+rVV10 can give a metal moments that are too large, or that the real one lacks, and can choose the wrong order.", "The moment on Ce is the spin alone, without the orbital moment, which opposes the spin and is usually larger."], "caution": "Some of these results are doubtful; see the notes after them.", "values": {"magnetic_order": "antiferromagnetic", "kind_of_order_is_decided_in_this_method": false, "net_moment_μB_per_formula_unit": 0.0, "site_moments_μB": {"Ce": [1.12, -1.12]}, "with_spin_orbit": {"sizes_of_spin_moments_μB": {"Ce": 1.14}}, "without_it_on_the_same_k_points": {"sizes_of_spin_moments_μB": {"Ce": 1.12}}, "list_of_orders": [{"order": "parallel spins", "energy_meV_per_magnetic_atom": 0}, {"order": "the ground state's order (spins opposed in none of the Ce–Ce pairs at 4.44 Å, none at 4.45 Å and all at 6.84 Å)", "energy_meV_per_magnetic_atom": 1.4}, {"order": "spins opposed in 1/3 of the Ce–Ce pairs at 4.44 Å, 1/6 at 4.45 Å and 1/3 at 6.84 Å", "energy_meV_per_magnetic_atom": 25}, {"order": "spins opposed in 2/3 of the Ce–Ce pairs at 4.44 Å, 1/3 at 4.45 Å and 1/3 at 6.84 Å", "energy_meV_per_magnetic_atom": 34}]}, "structure": {"cell": {"a": 4.445, "c": 9.948}, "sites": [["Ce", "2d", "1/3", "2/3", 0.1835], ["Sb", "1a", 0, 0, 0], ["Br", "2d", "1/3", "2/3", 0.6457]], "relaxed_in": "r²SCAN+rVV10", "starting_structure": "a calculated one from the Open Quantum Materials Database"}, "ground_state": {"method": "r²SCAN+rVV10", "program": "dft", "energy_above_hull_meV_per_atom": 6}, "notes_on_the_results": {"notes": ["By their coarse meshes of k-points, the list's energies can be several meV off.", "The magnetic order is undecided, since the states that were compared may fill their orbitals differently. The values are for the one that ends lowest. Spins are parallel out to 6.30 Å, and opposed in all of the Ce–Ce pairs at 6.80 Å and in none at 7.70 Å. The spins form (001) layers 3.6 to 6.3 Å apart, two up and two down.", "This is the lowest state found from ten collinear starts. The list's distances and energies, per Ce, are from rougher runs with fewer k-points, on the structure relaxed from parallel spins. With the two compared states relaxed and with the full k-points, this state lies 148 meV per Ce below parallel spins. The list leaves out further states, from +59 up.", "In our runs on such 4f spins, the parallel order and the best opposed one mostly lie within a few meV, so a difference this large probably comes from another filling of the 4f orbitals. So the order is in doubt.", "Spin–orbit coupling takes the ground state's density of states at the Fermi level from 0.73 to 0.97 per eV per atom. So large a change may come from a sharp peak, and is then unreliable."]}}